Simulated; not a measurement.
{"formula": "Sc8FeGa2", "space_group": "C2/m", "property": "Bader charges", "method": {"name": "r²SCAN, with Bader's analysis of the density", "program": "our DFT code", "known_error": "In our tests on over 100 crystals, our DFT code's and VASP's mean charges of an element differed by 0.01 e in the median, and by about 0.3 e at most, in perchlorates, where our DFT code's match a calculation with all the electrons."}, "notes": ["Sites are numbered by element in the order of the structure's list, and are given only where an element's atoms differ by 0.05 e or more.", "A Bader charge is not an oxidation state: in a salt it's usually smaller, and in an alloy it also counts how the atoms share the space.", "Our own script averages the atoms' charges, and gives any maximum of the density on a bond between two like atoms of a non-metal or metalloid to those atoms.", "Electrons between the atoms, as in an electride, count as an atom's unless the density has a maximum there.", "The remaining notes are on the crystal's structure and ground state.", "r²SCAN puts the magnetic metals Cr, Fe and Co too low in energy beside many of their compounds, so one that has been made can seem unstable, most of all where that element is among its competing phases.", "r²SCAN can give a metal moments that are too large, or that the real one lacks, and can choose the wrong order."], "structure": {"cell": {"a": 15.894, "b": 4.893, "c": 6.354, "beta": 112.9}, "sites": [["Sc", "4i", 0.0981, 0, 0.4162], ["Sc", "4i", 0.1486, 0, 0.9338], ["Sc", "4i", 0.304, 0, 0.7353], ["Sc", "4i", 0.4871, 0, 0.2224], ["Fe", "2a", 0, 0, 0], ["Ga", "4i", 0.3224, 0, 0.3114]], "relaxed_in": "r²SCAN", "starting_structure": "a calculated one from the Alexandria database"}, "values": {"mean_charges_e": {"Sc": 1.14, "Fe": -3.73, "Ga": -2.68}, "charges_of_unlike_sites_e": {"Sc1": 1.07, "Sc2": 1.17, "Sc3": 1.14, "Sc4": 1.15}, "mean_basin_volumes_Å3": {"Sc": 14.7, "Fe": 37.6, "Ga": 36.4}}, "ground_state": {"method": "r²SCAN", "program": "our DFT code", "energy_above_hull_meV_per_atom": 66, "magnetic_order": "ferrimagnetic"}, "run_times": {"this_property": ["Our DFT code, r²SCAN single point with Bader charges (11 atoms, 384 k-points, spin-polarised): 63 s on 16 vCPUs (AMD EPYC)."]}}